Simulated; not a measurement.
{"formula": "Mg2AuZn", "space_group": "Fm-3m", "property": "orbital make-up of the electronic states", "method": {"name": "r²SCAN, with Löwdin's projections of the states", "program": "our DFT code", "known_error": "In our tests on 61 crystals, our DFT code and VASP agreed within 0.05 eV on a centre and 1 point on a share nine times in ten, but another choice of orbitals often changes a share by 10 to 60% of itself, and typically moves a centre by 0.1 eV, or by 0.3 for an early metal's d and 0.7 for a metal's p."}, "notes": ["Our DFT code projects the states on free atoms' orbitals, made orthogonal by Löwdin's method, and our own script averages over energy, so counts and shares are approximate.", "A shell's centre is the mean energy of the middle 80% of its filled states, over all its element's atoms, and its marks are the means around their 10% and 90% points. Its count includes its share of the bonds, so a formally empty shell has one too.", "In our tests against measurement (in arXiv:1505.05245 and arXiv:2007.11150), r²SCAN put the d states of Zn and Cd 1.6 to 3.2 eV too high.", "Energies are from the Fermi level, and states are counted down to −12 eV, or −17 for Zn 3d. A shell may have gaps between its marks, so its centre is a mean and needn't be a level. Weight in a distant band can pull a mark far out, and the centre too.", "Densities of states are of both spins, and are converged to about 5%, except beside narrow peaks and in dips. Those at the Fermi level are averaged over about 0.1 eV, so beside a steep edge they take in its tail.", "These states are calculated without spin–orbit coupling, which would split Au 5d."], "caution": "Some of these results are doubtful; see the notes after them.", "values": {"filled_shells": {"Au 5d": {"electrons_per_atom": 9.8, "centre_eV": -5.25, "lower_mark_eV": -5.9, "upper_mark_eV": -4.5}, "Zn 3d": {"electrons_per_atom": 10.0, "centre_eV": -7.84, "lower_mark_eV": -7.9, "upper_mark_eV": -7.7}}, "states_at_the_fermi_level_per_eV_per_atom": 0.27, "mean_states_per_eV_per_atom_in_ranges_from_the_fermi_level": {"−1.5 to 0 eV": 0.28, "−0.3 to 0 eV": 0.27, "0 to 0.3 eV": 0.27, "0 to 1.5 eV": 0.28}, "shares_at_the_fermi_level_percent": {"Au 5d": 4, "the rest": 96}, "states_at_the_fermi_level_per_eV_per_atom_of_its_element": {"Au 5d": 0.043, "Zn 3d": 0.003}}, "structure": {"cell": {"a": 6.515}, "sites": [["Mg", "8c", 0.25, 0.25, 0.25], ["Au", "4a", 0, 0, 0], ["Zn", "4b", 0.5, 0.5, 0.5]], "relaxed_in": "r²SCAN", "starting_structure": "a calculated one from the Alexandria database"}, "ground_state": {"method": "r²SCAN", "program": "our DFT code", "energy_above_hull_meV_per_atom": 46, "magnetic_order": "none"}, "notes_on_the_results": {"notes": ["Within 1.5 eV of the Fermi level the density of states, per eV and atom and averaged over about 0.1 eV, is highest (0.32) at +1.45 eV. Within 1.5 eV of the Fermi level it is lowest (0.27) at the Fermi level.", "The rest of the states lies in shells that aren't named, such as most elements' outer s, or in no orbital, as between the atoms. At the Fermi level it is so large that the named shells are a poor description. Most metals' empty p shells aren't projected on, so their neighbours' counts and shares take in part of that weight.", "The remaining notes are on the crystal's structure and ground state.", "Another structure of this formula, one built by analogy with a form of Mg₂CuZn, in space group Cmcm, lies 41 meV per atom below the crystal."]}, "run_times": {"this_property": ["Our DFT code, r²SCAN single point with density of states (4 atoms, 10×10×10 k-mesh, 18×18×18 k-mesh for the density of states): 11 s on 4 vCPUs (Intel Xeon)."]}}